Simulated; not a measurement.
{"what": "The passage of one Re atom through monolayer 1T-HfSe₂ with no defect.", "series": ["Metals through monolayer 1T-HfSe₂ with no defect (the metal changes)", "Re through openings in monolayer 1T-HfSe₂ (the opening changes)", "Re through sheets with no defect (the sheet changes)"], "method": "Plane-wave PAW DFT in our DFT code, with a smooth cutoff about 450 eV, Gaussian smearing of 0.01 eV, a dipole correction and a search for lower electronic states at each minimum and top. Structures, and every value that names no other method, are from r²SCAN+rVV10 on Γ alone, at its own lattice constant. The values of HSE06+rVV10, rev-vdW-DF2, RPBE are single points at those structures, and not their own minima or saddles. HSE06's rVV10 has our DFT code's own fitted damping. RPBE has no dispersion. Each value under energies includes the change that r²SCAN+rVV10 gave on a Γ-centred 3×3 k-mesh. The periodic cell is neutral, with one guest, and the sheet free-standing, with no substrate, metal film or field. Energies are static, with no zero-point or thermal terms, and with collinear spin and no spin–orbit coupling.", "search": "The learned potential PET-MAD-S 1.6 proposed the structures: it dropped the atom on up to ten spots of each face (or of one, where they're alike) and put it at 16 random places in the sheet, all within 2.5 Å of the cell's middle, and relaxed 7 ways through, of which 3 had their minima relaxed in DFT. The minima and tops given here were then relaxed in r²SCAN+rVV10, with every atom free and the cell fixed, the tops by a climbing elastic band. The atom was also dropped on any of the usual sites that those lacked in r²SCAN+rVV10 itself. The path is the lowest over all those hops, which may be joined through copies by symmetry. Hops that looked far lower than the highest weren't climbed. No path was tried on which the atom stays behind in place of one of the sheet's, so a lower route may exist. The landings and the path were chosen on the coarser k-mesh. In choosing the deepest minimum, two more within 0.15 eV of the lowest were also compared on the finer one.", "lab_check": "The barriers are unchecked, as we found no measured one for a metal's passage through a known opening. Against related measurements, mostly on supported sheets or bulk crystals, r²SCAN+rVV10 missed two of our marks. Taking a top under the free atom's energy plus 0.3 eV as passable, it gave 4 of 5 reported outcomes (3 of them inferred with DFT's help), but not the only one that was blocked, Au at bilayer silica. For K on graphene it gave a binding 46% (0.46 eV) stronger, and a height just over 7% lower, than those on graphite, against marks of 25% and 7%. It met our marks on 6 bond lengths in graphene's holes (1.2% off on average; 4 are EXAFS fits of N-doped carbon powders) and on adatoms' sites and magnetism (5 of 6 right, but not Co's site).", "known_errors": "The search can miss a lower path or minimum. A second one, with other random starts and twice the effort, moved 5 of 58 random cases' barriers by over 0.1 eV: one down by 0.4 eV (53%), and four up by 8 to 14%. Another learned potential led DFT to a barrier over 0.1 eV lower in 2 of 27 (by 4 to 5%), and to such a deeper minimum in 1 of 28 (by 7% of its binding). Cells about twice as large moved 10 barriers by 0.05 eV on average (1.5% of their mean, but 45% of the smallest), and their binding energies by up to 7%, though the cases that depend most on the k-mesh weren't among them. In 4 cases VASP, on the same structures, differed by up to 0.02 eV in the barrier (at most 8%) and up to 0.13 eV in the binding energy (29% of that one).", "definitions": "A minimum counts if the guest has pulled none of the sheet's atoms from its place, or else only where no other was found. A landing is the lowest such one that an atom dropped from that side relaxed into, which can lie within the sheet, or at which the proposed paths stopped at over 2.1 Å from the middle on that side, if the way from there has the same top. A barrier is the path's top over that landing, so it leaves out the energy to get away again afterwards. The binding energy is the free atom's and the empty sheet's, less that of the deepest minimum that counts, which needn't lie on the path. A height is over the sheet's middle plane, as that lies about the atom. The solid metal is hcp Re.", "doubts": ["Some of these results are doubtful; see the notes after them."], "empty_sheet": {"cell": "Hf16Se32", "unstrained_lattice_constant_A": 3.755, "faces_are_alike": true, "widest_straight_channel_radius_to_the_nuclei_A": 1.24, "cell_moment_muB": {"r²SCAN+rVV10": 0.0, "HSE06+rVV10": 0.0, "rev-vdW-DF2": 0.0, "RPBE": 0.0}, "highest_filled_and_lowest_empty_level_from_the_upper_vacuum_eV": {"r²SCAN+rVV10": [-5.88, -4.96], "HSE06+rVV10": [-6.13, -4.84]}}, "free_atom_moment_muB": {"r²SCAN+rVV10": 5.0, "HSE06+rVV10": 5.0, "rev-vdW-DF2": 5.0, "RPBE": 5.0}, "energies": {"barrier_from_above_eV": {"r²SCAN+rVV10": 1.31, "HSE06+rVV10": 1.4, "rev-vdW-DF2": 1.13, "RPBE": 1.14}, "binding_energy_eV": {"r²SCAN+rVV10": 3.65, "HSE06+rVV10": 3.38, "rev-vdW-DF2": 4.23, "RPBE": 3.25}, "top_over_the_free_atom_eV": {"r²SCAN+rVV10": -2.34, "HSE06+rVV10": -1.99, "rev-vdW-DF2": -3.09, "RPBE": -2.12}, "deepest_minimum_over_the_solid_metal_eV": {"r²SCAN+rVV10": 4.31}, "top_over_the_solid_metal_eV": {"r²SCAN+rVV10": 5.62}}, "rates": {"about": "log₁₀ of the passages a second of an atom at the upper landing, by Arrhenius's law with an assumed, and not calculated, attempt frequency of 10¹³ per second. It leaves out getting away on the far side, and the atom's leaving by easier ways.", "at_100_C": {"r²SCAN+rVV10": -4.7, "HSE06+rVV10": -5.9, "rev-vdW-DF2": -2.3, "RPBE": -2.4, "spread_in_decades": 3.6}, "at_400_C": {"r²SCAN+rVV10": 3.2, "HSE06+rVV10": 2.5, "rev-vdW-DF2": 4.5, "RPBE": 4.5, "spread_in_decades": 2.0}}, "landing_from_above": {"height_A": 2.02, "nearest_neighbours_A": {"Se": [2.39, 2.41, 2.41], "Hf": [2.8, 2.81, 2.86]}, "guest_hirshfeld_moment_muB": 0.72, "guest_bader_charge_e": 0.05, "largest_move_of_a_sheet_atom_A": 0.33, "cell_moment_muB": {"r²SCAN+rVV10": 1.0, "HSE06+rVV10": 1.0, "rev-vdW-DF2": 1.0, "RPBE": 1.0}, "highest_filled_and_lowest_empty_level_from_the_upper_vacuum_eV": {"r²SCAN+rVV10": [-5.16, -4.87], "HSE06+rVV10": [-5.44, -4.73]}}, "top_of_the_path": {"height_A": 0.49, "nearest_neighbours_A": {"Se": [2.48, 2.48, 2.51], "Hf": [2.52, 2.71, 2.86, 3.43]}, "guest_hirshfeld_moment_muB": 0.52, "guest_bader_charge_e": -0.09, "sheet_bonds_opened": ["Hf–Se from 2.67 to 4.29 Å", "Hf–Se from 2.67 to 3.65 Å", "Hf–Se from 2.67 to 3.98 Å"], "largest_move_of_a_sheet_atom_A": 1.37, "cell_moment_muB": {"r²SCAN+rVV10": 1.0, "HSE06+rVV10": 1.0, "rev-vdW-DF2": 1.0, "RPBE": 1.0}, "highest_filled_and_lowest_empty_level_from_the_upper_vacuum_eV": {"r²SCAN+rVV10": [-5.31, -4.9], "HSE06+rVV10": [-5.59, -4.79]}, "energy_of_bending_the_sheet_alone_eV": 3.95}, "path": {"about": "From above to below, in r²SCAN+rVV10, without the finer mesh. Energies count from the landing from above, and the images' include the smearing's entropy.", "steps": [{"minimum_eV": 0.0, "height_A": 2.02, "nearest_neighbours_A": {"Se": [2.39, 2.41, 2.41], "Hf": [2.8, 2.81, 2.86]}}, {"hop": "climbed", "top_eV": 0.12, "images_height_A": [2.02, 1.89, 1.68, 1.43, 0.99], "images_eV": [0.0, 0.12, -0.05, 0.09, -0.04], "images_cell_moment_muB": [1.0, 1.0, 1.0, 1.0, 1.0], "its_dips_relaxed": [{"minimum_eV": -0.05, "height_A": 1.69, "nearest_neighbours_A": {"Se": [2.31, 2.53, 2.53], "Hf": [2.68, 2.69, 3.45]}}]}, {"minimum_eV": -0.04, "height_A": 0.99, "nearest_neighbours_A": {"Se": [2.31, 2.59, 2.7, 2.72], "Hf": [2.66, 2.7, 3.12, 3.23]}}, {"hop": "climbed", "images_height_A": [0.99, 1.0, 1.01, 0.96, 0.8, 0.49, -0.0], "images_eV": [-0.04, 0.14, 0.1, 0.03, 0.58, 1.16, 0.89], "images_cell_moment_muB": [1.0, 1.0, 1.0, 1.0, 1.0, 1.0, 1.0], "its_dips_relaxed": [{"minimum_eV": -0.02, "height_A": 0.98, "nearest_neighbours_A": {"Se": [2.47, 2.47, 2.55, 2.69], "Hf": [2.53, 2.98, 2.99]}}]}, {"minimum_eV": 0.89, "height_A": -0.0, "nearest_neighbours_A": {"Se": [2.51, 2.52, 2.65, 2.65], "Hf": [2.54, 2.54, 3.03, 3.03]}}, {"hop": "a copy of another by symmetry", "images_height_A": [0.0, -0.49, -0.8, -0.96, -1.01, -1.0, -0.99], "images_eV": [0.89, 1.16, 0.58, 0.03, 0.1, 0.14, -0.04], "images_cell_moment_muB": [1.0, 1.0, 1.0, 1.0, 1.0, 1.0, 1.0], "its_dips_relaxed": [{"minimum_eV": -0.02, "height_A": -0.98, "nearest_neighbours_A": {"Se": [2.47, 2.47, 2.55, 2.69], "Hf": [2.53, 2.98, 2.99]}}]}, {"minimum_eV": -0.04, "height_A": -0.99, "nearest_neighbours_A": {"Se": [2.31, 2.59, 2.7, 2.72], "Hf": [2.66, 2.7, 3.12, 3.23]}}, {"hop": "a copy of another by symmetry", "top_eV": 0.12, "images_height_A": [-0.99, -1.43, -1.68, -1.89, -2.02], "images_eV": [-0.04, 0.09, -0.05, 0.12, 0.0], "images_cell_moment_muB": [1.0, 1.0, 1.0, 1.0, 1.0], "its_dips_relaxed": [{"minimum_eV": -0.05, "height_A": -1.69, "nearest_neighbours_A": {"Se": [2.31, 2.53, 2.53], "Hf": [2.68, 2.69, 3.45]}}]}, {"minimum_eV": 0.0, "height_A": -2.02, "nearest_neighbours_A": {"Se": [2.39, 2.41, 2.41], "Hf": [2.8, 2.81, 2.86]}}], "higher_paths_tops_eV": [1.45, 1.45]}, "structures": {"about": "Cartesian positions in Å, from r²SCAN+rVV10, of the guest and of 24 of the sheet's atoms about its way.", "cell": [[15.019, 0.0, 0.0], [-7.51, 13.007, 0.0], [0.0, 0.0, 17.0]], "empty": ["Hf -0.94 1.63 0.00", "Se 0.94 0.54 1.56", "Se -0.94 -0.54 -1.55", "Hf -2.82 4.88 0.00", "Se -0.94 3.79 1.56", "Se -2.82 2.71 -1.56", "Hf 0.94 -1.63 0.00", "Se 2.82 -2.71 1.55", "Se 0.94 -3.79 -1.56", "Hf 2.81 1.63 0.00", "Se 4.69 0.54 1.56", "Se 2.82 -0.54 -1.56", "Hf 0.94 4.88 0.00", "Se 2.82 3.79 1.55", "Se 0.94 2.71 -1.56", "Hf 4.69 -1.62 0.00", "Se -4.69 -2.71 1.56", "Hf -4.69 1.62 0.00", "Se -2.82 0.54 1.56", "Se -4.69 -0.54 -1.56", "Hf -0.94 -4.88 0.00", "Hf -2.82 -1.62 0.00", "Se -0.94 -2.71 1.56", "Se -2.82 -3.79 -1.55"], "landing_from_above": ["Re -0.96 -0.53 1.99", "Hf -0.92 1.49 0.04", "Se 1.12 0.64 1.69", "Se -0.94 -0.54 -1.70", "Hf -2.79 4.85 0.00", "Se -0.94 3.77 1.55", "Se -2.78 2.68 -1.52", "Hf 0.86 -1.58 0.06", "Se 2.78 -2.69 1.57", "Se 0.95 -3.75 -1.53", "Hf 2.83 1.66 -0.11", "Se 4.71 0.56 1.54", "Se 2.78 -0.57 -1.53", "Hf 0.93 4.87 0.00", "Se 2.83 3.78 1.53", "Se 0.91 2.69 -1.55", "Hf 4.68 -1.62 0.01", "Se -4.67 -2.69 1.55", "Hf -4.78 1.67 -0.12", "Se -3.02 0.66 1.78", "Se -4.65 -0.55 -1.52", "Hf -0.96 -4.91 -0.11", "Hf -2.69 -1.57 0.04", "Se -0.94 -2.92 1.70", "Se -2.81 -3.76 -1.55"], "top_of_the_path": ["Re -0.49 0.23 0.34", "Hf -0.82 2.14 -1.26", "Se 1.21 0.45 2.12", "Se -1.25 -0.35 -1.99", "Hf -2.85 4.87 -0.25", "Se -0.91 3.57 0.96", "Se -3.21 2.91 -2.00", "Hf 1.06 -1.93 0.83", "Se 3.10 -2.97 1.96", "Se 0.93 -3.69 -1.16", "Hf 2.64 1.61 0.14", "Se 4.65 0.56 1.65", "Se 2.35 -0.64 -1.14", "Hf 1.03 5.01 -0.22", "Se 2.64 3.88 1.53", "Se 1.44 2.95 -2.00", "Hf 4.72 -1.64 0.18", "Se -4.67 -2.67 1.52", "Hf -4.72 1.60 -0.12", "Se -2.69 0.53 1.43", "Se -4.72 -0.55 -1.62", "Hf -0.95 -4.94 0.23", "Hf -2.65 -1.59 -0.14", "Se -1.16 -2.84 1.84", "Se -2.68 -3.87 -1.51"]}, "notes_on_the_results": {"doubts": ["The finer k-mesh moved r²SCAN+rVV10's binding energy from 4.10 to 3.65 eV, so it probably depends on the cell's size too."]}, "run_times": ["relaxation with r²SCAN+rVV10 in our DFT code (3 atoms): 8 s on 8 vCPUs (AMD EPYC).", "starting structures, relaxed by the learned potential PET-MAD-S 1.6 (48 atoms): 27 s on 4 vCPUs (AMD EPYC).", "r²SCAN+rVV10 relaxations in our DFT code, with searches for lower electronic states, 16 runs (48 to 49 atoms): 54 to 839 s each on 16 vCPUs (AMD EPYC, AMD EPYC 9755, Intel Xeon).", "a search for resting places and paths, by the learned potential PET-MAD-S 1.6 (49 atoms): 610 s on 8 vCPUs (AMD EPYC).", "r²SCAN+rVV10 climbing elastic band in our DFT code, with a search for lower electronic states at its top, 6 runs (49 atoms): 718 to 2,757 s each on 16 vCPUs (AMD EPYC, Intel Xeon).", "single points in our DFT code, with searches for lower electronic states, by r²SCAN+rVV10, rev-vdW-DF2, RPBE, 6 runs (1 to 49 atoms): 41 to 772 s each on 16 vCPUs (AMD EPYC, AMD EPYC 9755, Intel Xeon 6975P-C).", "HSE06+rVV10 single point in our DFT code, started from r²SCAN+rVV10's, with searches for lower electronic states, 2 runs (49 atoms): 26 to 32 s each on one H100.", "single points in our DFT code, with searches for lower electronic states, by r²SCAN+rVV10 (48 atoms): 51 s on 16 vCPUs (AMD EPYC).", "HSE06+rVV10 single point in our DFT code, started from r²SCAN+rVV10's, with searches for lower electronic states, 2 runs (1 to 48 atoms): 19 to 27 s each on one H200.", "r²SCAN+rVV10 relaxation of the solid metal in our DFT code (2 atoms): 11 s on 8 vCPUs (AMD EPYC)."]}